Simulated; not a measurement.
{"formula": "HfNiAl4", "space_group": "Cmcm", "property": "optical response and colour of a metal", "method": {"name": "r²SCAN", "program": "dft", "known_error": "In our tests on 21 metals, its reflectance near 633 nm missed the measured one by 4 percentage points in the median, but by 19 to 28 in copper, TiN and AuAl₂, and in an earlier test by 38 in VN."}, "notes": ["The spectrum is that of independent particles, without local fields or spin–orbit coupling. The free electrons' damping isn't calculated, but taken as 0.1 eV. The transitions between bands are smeared by 0.1 eV, and their lifetimes, which would smooth peaks and dips, are left out.", "A reflectance is a flat surface's at normal incidence, and the colour is that of its mirror reflection in daylight. They and ε are means over polarisations. The film is free-standing and has that mean ε, and the sunlight is AM1.5G. The sphere is far smaller than the wavelength, and a value for a range is a mean over photon energy.", "The lowest plasmon is taken as the first energy at which ε₁ rises through zero with an ε₂ under 2, or under 5 if that zero is sharp. The strongest peak of energy loss can lie far higher. Over 8 eV ε₁ often grazes zero, so the plasmon can be many eV wide, and another zero could have counted. Its energy hasn't been tested against measurement."], "structure": {"cell": {"a": 3.924, "b": 14.728, "c": 6.485}, "sites": [["Hf", "4c", 0, 0.381, 0.25], ["Ni", "4c", 0, 0.7287, 0.25], ["Al", "4a", 0, 0, 0], ["Al", "4c", 0, 0.5727, 0.25], ["Al", "8f", 0, 0.1856, 0.0509]], "relaxed_in": "r²SCAN", "starting_structure": "a calculated one from the Alexandria database"}, "values": {"unscreened_plasma_energy_of_free_electrons_eV": 3.37, "least_unscreened_plasma_energy_over_polarisations_eV": 3.25, "polarisation_of_plasmon_and_onset": "none, as they are those of the mean ε", "lowest_plasmon_eV": 16.94, "interband_onset_eV": null, "reflectance_percent": {"450 nm": 61, "550 nm": 61, "633 nm": 58, "650 nm": 58}, "permittivity_at_633_nm": {"ε1": 4.6, "ε2": 31}, "interband_ε2": {"0.5 eV": 56, "0.75 eV": 50, "1 eV": 44, "1.25 eV": 40, "1.5 eV": 34, "2 eV": 31, "3 eV": 19, "5 eV": 9.8}, "colour_CIELAB": {"L*": 82, "a*": -1, "b*": 0, "C*": 1}, "sunlight_absorbed_by_an_opaque_piece_percent": 39, "daylight_through_a_10_nm_film_percent": 14, "width_of_hyperbolic_range_eV": 0.0, "absorption_of_a_small_sphere_in_water_um2_per_um3": {"400 to 700 nm": 10, "700 to 1350 nm": 3.7}, "mean_interband_ε2_from_800_to_2500_nm": 44}, "ground_state": {"method": "r²SCAN", "program": "dft", "energy_above_hull_meV_per_atom": 93, "magnetic_order": "none"}, "notes_on_the_results": {"notes": ["The free electrons' plasma energy is 3.37 eV (3.4 along a, 3.3 along b and 3.4 along c). The mean ε₁ first rises through zero at 0.53 eV, but with an ε₂ of 62 that is too damped to count as a plasmon. The lowest zero that is sharp, or has little loss, is the plasmon at 16.94 eV.", "The mean ε₂ of the transitions between bands is already over 1 at 0.3 eV, the lowest energy that is looked at, so no onset is given. A clear window, in which it stays under 1 just above the plasmon, is looked for only where the plasmon lies under 5 eV.", "At 633 nm, depending on the polarisation, it reflects 57% along a, 57% along b and 61% along c, a contrast of 4 points.", "The absorption of a small sphere of it in water has no strong, clear peak between 0.5 and 5 eV, but rises to 52 μm² per μm³ by 5 eV. The sphere's plasmon needs ε₁ near −3.5 and a small ε₂.", "From 2.09 eV to 2.57 eV, ε₁ is negative for one polarisation and positive for another, and that is the widest of several such stretches. But to count as hyperbolic it has to be larger in size than ε₂ in both, and no such range is 0.05 eV wide. Within that stretch it comes nearest at 2.23 eV, where ε is 1.7 + 28i along a, −2.3 + 31i along b and −1.7 + 33i along c."]}, "run_times": {"this_property": ["r²SCAN single point with independent-particle optics (12 atoms, 360 k-points, 180-point k-mesh for the optics, 135 bands, k·p interpolation between the k-points): 63 s on 4 vCPUs (AMD EPYC)."]}}